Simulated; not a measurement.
{"formula": "RbCo2F6", "space_group": "C2/m", "property": "electric field gradients and quadrupole couplings", "method": {"name": "r²SCAN+U (U = 2.3 eV on Co)", "program": "dft", "known_error": "In our tests on 74 crystals, none a known magnet or with a U, 83 quadrupole couplings lay typically 10% from the measured ones, but small ones can be far off, and in four salts with nearly degenerate d orbitals Fe's Mössbauer splittings were mostly 1.6 to 3 times too large."}, "notes": ["The gradients are for atoms at rest. Vzz is the tensor's principal value of largest size. A coupling is the size of eQVzz/h, for the isotope's tabulated quadrupole moment Q (Stone, IAEA, INDC(NDS)-0833, 2021). A site's number counts its element's sites in the structure's order.", "The gradients are those of the magnetic state, whose order, uneven filling of the orbitals or slight distortion can give a site a gradient or an asymmetry that the structure's symmetry forbids. Where it makes a site's atoms differ, the largest is given. An NQR line leaves out the hyperfine field of that order, which would split it.", "The remaining notes are on the crystal's structure and ground state.", "In our tests on five chlorides and bromides, the gap in r²SCAN with a U was up to 1.5 eV too narrow. We have tested no fluoride, whose gap may be several eV too narrow.", "r²SCAN+U can choose the wrong magnetic order, or give one to a crystal that really has none.", "With a U, an order of the d orbitals can distort a crystal far more than it really does."], "caution": "Some of these results are doubtful; see the notes after them.", "structure": {"cell": {"a": 13.13, "b": 9.24, "c": 5.312, "beta": 113.73}, "sites": [["Rb", "2a", 0, 0, 0], ["Rb", "2d", 0, 0.5, 0.5], ["Co", "8j", 0.2499, 0.1669, 0.7493], ["F", "4i", 0.1622, 0, 0.7807], ["F", "4i", 0.3382, 0, 0.7242], ["F", "8j", 0.1576, 0.1963, 0.3519], ["F", "8j", 0.1594, 0.307, 0.8497]], "relaxed_in": "r²SCAN+U (U = 2.3 eV on Co)", "starting_structure": "a calculated one from the Alexandria database"}, "values": {"sites": {"Rb1": {"Vzz_1e21_V_per_m2": -3.73, "asymmetry": 0.23, "isotope": "87Rb", "quadrupole_coupling_size_MHz": 12.1, "highest_NQR_line_MHz": 6.08}, "Rb2": {"Vzz_1e21_V_per_m2": -3.93, "asymmetry": 0.3, "isotope": "87Rb", "quadrupole_coupling_size_MHz": 12.7, "highest_NQR_line_MHz": 6.44}, "Co": {"Vzz_1e21_V_per_m2": 11.4, "asymmetry": 0.97, "isotope": "59Co", "quadrupole_coupling_size_MHz": 115, "highest_NQR_line_MHz": 22.2}, "F1": {"Vzz_1e21_V_per_m2": -6.25, "asymmetry": 0.49}, "F2": {"Vzz_1e21_V_per_m2": -5.82, "asymmetry": 0.62}, "F3": {"Vzz_1e21_V_per_m2": -5.03, "asymmetry": 0.95}, "F4": {"Vzz_1e21_V_per_m2": 5.49, "asymmetry": 0.98}}}, "ground_state": {"method": "r²SCAN+U", "program": "dft", "energy_above_hull_meV_per_atom": 47, "magnetic_order": "antiferromagnetic"}, "notes_on_the_results": {"notes": ["By Löwdin's projections, Co's d orbitals hold 6.92 electrons, and dxy + dx²−y² − (dxz + dyz)/2 − dz² is +0.40, with z along the axis of Vzz. These counts move charge from anions to cations, so they compare only between sites with like neighbours, and to about 0.03 electron. A positive imbalance makes Vzz more positive, but uneven p orbitals, which aren't counted, often outweigh it.", "Where the asymmetry is near 1, Vzz's sign and axis say little.", "The remaining notes are on the crystal's structure and ground state.", "The crystal's structure is within 0.1 Å of space group P-31m.", "The crystal's relaxation began in space group P-31m with 9 atoms in the primitive cell, and didn't keep that symmetry.", "Another structure of this formula, one built by analogy in space group Fd-3m, lies 21 meV per atom below the crystal.", "The electrons with a U may settle in several states, and this is the lowest that a search found in this cell."]}, "run_times": {"this_property": ["r²SCAN+U single point with electric field gradients (36 atoms, 80 k-points, spin-polarised): 87 s on 16 vCPUs (Intel Xeon).", "r²SCAN+U single point (36 atoms, 80 k-points, spin-polarised): 2.2 min on 16 vCPUs (Intel Xeon).", "Together these used 58 vCPU-minutes."]}}